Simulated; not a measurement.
{"formula": "Sr2NiSbN", "space_group": "P4/mmm", "property": "plasma frequency and Fermi velocity", "method": {"name": "r²SCAN", "program": "The DFT code and BoltzTraP2 26.3.1", "known_error": "In our tests on 28 metals, its plasma frequencies missed the measured ones by 13% in the median and were mostly too high, most of all in the magnets Fe and FeSn, at 1.7 and 2.6 times the measured."}, "notes": ["BoltzTraP2 interpolated the bands from 430 irreducible k-points. The sums over the Fermi surface are at 300 K, without spin–orbit coupling. The plasma frequency is Drude's, unscreened. All electrons are taken to have one mean free path λ, which isn't calculated. Correlations that make electrons heavier are left out."], "caution": "Some of these results are doubtful; see the notes after them.", "values": {"plasma_frequency_eV": 4.29, "rms_fermi_velocity_1e5_m_per_s": 7.04, "resistivity_times_mean_free_path_1e-16_ohm_m2": 20.1, "lowest_plasma_frequency_eV": 0.99, "highest_plasma_frequency_eV": 7.29, "resistivity_times_mean_free_path_along_best_axis_1e-16_ohm_m2": 7.04, "resistivity_times_mean_free_path_along_worst_axis_1e-16_ohm_m2": 269}, "structure": {"cell": {"a": 5.693, "c": 3.531}, "sites": [["Sr", "2e", 0, 0.5, 0.5], ["Ni", "1a", 0, 0, 0], ["Sb", "1c", 0.5, 0.5, 0], ["N", "1b", 0, 0, 0.5]], "relaxed_in": "r²SCAN", "starting_structure": "a calculated one from the Alexandria database"}, "ground_state": {"method": "r²SCAN", "program": "dft", "energy_above_hull_meV_per_atom": 65, "magnetic_order": "none"}, "notes_on_the_results": {"notes": ["The plasma frequency is 0.99 eV in the ab plane and 7.29 along c, with a root mean square of 4.29. On their own k-mesh, these sums have 0.32 states per eV and atom at the Fermi level.", "The resistivity times λ is 269 × 10⁻¹⁶ Ω m² in the ab plane and 7.04 along c, with a harmonic mean of 20.1.", "Its free electrons move almost only along one direction. Such a metal often opens a gap by a Peierls distortion, which needs a larger cell or less symmetry than the relaxation allows."]}, "run_times": {"this_property": ["r²SCAN single point with band energies, 4 runs (5 atoms, 384 k-points): from 13 s (bands at 75 k-points) to 20 s (bands at 320 k-points) on 4 vCPUs (AMD EPYC), summing to 61 s.", "r²SCAN single point with band energies (5 atoms, 384 k-points, bands at 430 k-points): 8 s on 16 vCPUs (AMD EPYC).", "BoltzTraP2, band interpolation and Boltzmann transport, 3 runs (5 atoms, 3 bands): from 4 s (75 irreducible k-points) to 4 s (430 irreducible k-points) on 4 vCPUs (Intel Xeon), summing to 12 s.", "Together these used 7.0 vCPU-minutes."]}}